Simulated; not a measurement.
{"formula": "CaMgGe", "space_group": "Pnma", "property": "point defect", "of": {"defect": "B on Ge's site"}, "method": {"name": "r²SCAN supercell at one k-point, searched from several starting structures in PBEsol, corrected for its size, and set against HSE06's band edges", "program": "VASP 6.6.1, with our DFT code for the band edges and the permittivity, and pydefect 0.10.1 for the correction", "known_error": "Twenty-four acceptors' levels were 0.26 eV from measured ones on average, and mostly too deep; formation energies were 0.5 eV off for Schottky and Frenkel pairs, nearly all in halides, and a like calculation of neutral oxygen vacancies was 0.8 eV off."}, "notes": ["Only the nearest neighbours are listed, so longer bonds may be left out."], "caution": "Some of these results are doubtful; see the notes after them.", "values": {"host_band_gap_eV": 0.29, "stable_charges": [0, -1], "transition_levels": [{"charges": "0/-1", "above_valence_band_eV": 0.01, "below_conduction_band_eV": 0.28, "kind": "shallow acceptor"}], "formation_energy_with_fermi_level_at_valence_band_top_eV": {"0": 1.74, "-1": 1.74}, "formation_energy_with_fermi_level_in_mid_gap_eV": 1.6, "growth_for_these_energies": {"favours_the_defect": "most", "chemical_potentials_from_elements_at_0_K_eV": {"B": -0.52, "Ge": -1.66}, "in_equilibrium_with": ["solid Ca₂Ge from the Materials Project", "solid CaB₄ from the Materials Project", "solid CaMg₂ from the Materials Project"]}}, "structure": {"cell": {"a": 7.5, "b": 4.439, "c": 8.33}, "sites": [["Ca", "4c", 0.0197, 0.25, 0.1805], ["Mg", "4c", 0.1428, 0.25, 0.5634], ["Ge", "4c", 0.2691, 0.25, 0.8856]], "relaxed_in": "r²SCAN", "starting_structure": "a calculated one from the Materials Project"}, "ground_state": {"method": "r²SCAN", "program": "our DFT code", "energy_above_hull_meV_per_atom": 0, "magnetic_order": "none"}, "notes_on_the_results": {"notes": ["Charges from +1 to −1 were calculated, in a supercell of 48 atoms whose images lie 11.2 Å apart. There, at one mean-value k-point, away from Γ, VASP relaxed six defect structures with PBEsol, and then, with r²SCAN, the best at each charge that the defect held. A relaxation stops, often at its first step in the second functional, once it is predicted to gain under 4 meV more in the first or 8 meV in the second, and that gain is counted. One that runs out of steps may have up to 50 meV left. The size correction (after Kumagai and Oba) uses a static permittivity of 24 to 28 by axis, from our DFT code's perturbation theory with r²SCAN. That functional gives this crystal a direct gap of only 0.28 eV, so the permittivity is a rough one, from a coarse k-mesh that avoids the points of high symmetry.", "Aligned by the mean electrostatic potential, HSE06's valence-band top lies 0.08 eV below r²SCAN's, and its conduction-band bottom 0.03 eV above r²SCAN's, whose gap is 0.18 eV with the supercell's settings. Unless it is said below, a deep level stays put while those edges move, so its depth changes by that edge's shift.", "The level (0/−1) is shallow: no deeper state of its hole was found by a search that began in PBEsol, and a hydrogen-like model with a calculated band mass of 0.3 free-electron masses binds it by under 0.01 eV.", "At a charge of −1, it has 4 Mg at 2.50 to 2.67 Å and 5 Ca at 2.96 to 3.22 Å, where Ge had 4 Mg at 2.75 to 2.85 Å and 5 Ca at 3.09 to 3.22 Å.", "The remaining notes are on the crystal's structure and ground state.", "Learned potentials relaxed some other structures of this formula and put them higher, and DFT didn't calculate them, so one may still be lower.", "In r²SCAN, a gap as narrow as this crystal's is often half the real one, or less."]}, "run_times": {"this_property": ["Our DFT code, r²SCAN single point (12 atoms, 45 k-points): 7 s on 4 vCPUs (AMD EPYC).", "Our DFT code, HSE06 single point with band energies, 2 runs (12 atoms, 54 k-points, bands at 4 k-points): 96 s to 2.0 min each on 16 vCPUs (AMD EPYC).", "Our DFT code, r²SCAN single point with band energies (12 atoms, 72 k-points, bands at 4 k-points): 12 s on 4 vCPUs (AMD EPYC).", "Our DFT code, r²SCAN DFPT permittivity and Born charges with their ground state (12 atoms, 45 k-points): 3.3 min on 16 vCPUs (AMD EPYC).", "Our DFT code, r²SCAN DFPT Γ-point phonons with their ground state (12 atoms, 45 k-points): 9.2 min on 16 vCPUs (AMD EPYC).", "pydefect, finite-size charge corrections, 5 runs: 2 to 3 s each on 4 vCPUs (AMD EPYC), summing to 11 s.", "Its runs, timed or not, include those on the perfect crystal, and any on an element, but not those behind its hull of competing phases."]}}